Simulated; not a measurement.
{"subject": "A step of wet etching: the Si–N bond of Si(NH₂)₂F–NHSiH₃, attacked in water by H₃PO₄, with 4 further water molecules", "context": "The cluster is a free molecule that stands for one site of silicon nitride, with no lattice to hold it. The etchant is met in hot phosphoric acid. Clusters and etchants are crossed systematically, so this needn't be a workable etch, and one step's rate isn't a film's etch rate.", "cluster_smiles": "N[Si:1](N)(F)[NH:2][SiH3]", "etchant_smiles": "[OH:3]P(O)(O)=O", "numbered_atoms": "1 is the centre, 2 leaves it, and 3 or an atom like it attacks. Protons on N, O, S and halogens are free to move, so the names are of the starting forms.", "total_charge": 0, "method": {"search": "A learned potential (OrbMol-v2), with a correction for the solvent that we fitted to DFT, searched at random for the complexes, intermediates and saddles, with protons passing directly or by way of the other molecules. It kept only paths on which the named etchant breaks the named bond, though a water may bind the centre too, and which leave the cluster's other bonds whole. So an attack by another of the molecules, on another bond or on a capping group may be faster. Most of that search ran on a quicker network that we taught to copy the potential, which then refined the lowest. All structures are closed shells, so no path by way of radicals, or of the solid's own electrons and holes, was searched.", "structures_and_vibrations": "B3LYP-D4 in PySCF, in a C-PCM continuum of water with SMD's radii (but at least 2 Å for metals), then converged the lowest candidates, followed each saddle downhill to both its ends by relaxations in short steps, and gave the vibrations, by differences of its forces. Its basis is def2-SVP on H to F, and def2-TZVP on heavier atoms without the main groups' f functions, with diffuse functions on N, chalcogens and halogens. Every structure, vibration and energy here is from DFT or beyond. ", "energies": "Final energies are single points by PySCF, in the def2-TZVPD basis with density fitting, in SMD's continuum of water at 25 °C, with SMD18's radii for Br and I and at least 2 Å for each metal. Elements past Kr have def2's scalar-relativistic core potentials, and there is no other relativity, no spin–orbit coupling and no counterpoise correction. The second continuum is C-PCM, with 1.2 times the van der Waals radii (1.32 Å for H, and at least 2.4 Å for metals) and no surface tensions. The values in a vacuum are on the same structures. There most ions with two or more negative charges don't bind their last electrons, which only the basis holds in. CCSD(T) is a composite estimate of its basis limit in a vacuum, with ωB97M-V's solvation energy added: Hartree–Fock in quadruple zeta, MP2's correlation extrapolated from triple and quadruple zeta (both by PySCF), and Psi4's DLPNO-CCSD(T) less its local MP2 in triple zeta, with its normal cut-offs, but for a tight one on pairs and looser ones on triples. The bases are jun-cc-pV(n+d)Z for H, B to F and Al to Cl, cc-pwCVnZ for the d block, and aug-cc-pwCVnZ less its highest diffuse shell for the heavier p block, with core potentials from Cu on. The d block's outer cores and the heavier p block's d shells are correlated, and other cores are frozen. On 14 small reactions of ours, the local approximation was 0.014 eV (0.6% of their mean size) from canonical CCSD(T) on average, and at most 0.04 eV (3%), and bound every complex a little too weakly.", "charges_and_bond_orders": "Charges, Wiberg's bond orders (both in intrinsic atomic orbitals) and frontier levels are ωB97M-V's in SMD. Atoms are numbered by their lines in that point's own structure, and angles are in degrees.", "free_energies": "A free energy adds to each method's energy the zero-point and thermal terms of a rigid rotor and harmonic oscillator, with Grimme's free-rotor entropy for soft modes, at 1 mol/L. Each state is the lowest arrangement that was found for it, with no symmetry number or entropy of conformers, so values are for one bond. Changes of conformer and of hydrogen bonds, the moves of protons away from an intermediate's centre or within the reactants' and products' complexes, and a metal's uptake of water are all taken to be fast.", "barriers_and_rates": "The barrier is the largest rise in free energy along the path, from the separate reactants, their complex, or any intermediate that is reached before that rise's top. B3LYP-D4, with estimated thermal terms, judges which minima off the path are so reached. But where such a minimum seemed deep enough to raise the barrier, and its way in lay within about 30 kJ/mol of that top, ωB97M-V at 25 °C settles it for all methods. Every method's barrier is along the path that is lowest by ωB97M-V, which needn't be its own lowest. Rates are Eyring's, with no tunnelling or recrossing. The continuum is that of pure water at 25 °C at every temperature, which is a rough stand-in for a hot or concentrated bath, and its own entropy is counted in the energy. Bringing molecules together costs a gas's entropy here, so a barrier from the separate reactants probably grows too fast with temperature, by roughly 15 kJ/mol in 100 K, and these rates give no reliable activation energy."}, "known_errors": "These calculations missed their check against measurements, in every method. On 31 measured rates of molecules in water, ωB97M-V's barriers are 13 kJ/mol (17%) off on average, which is over a hundredfold in rate. It orders 49 of 53 clearly different pairs of molecules' rates rightly, but its differences are about as far off as the measured ones are large. Against 19 etch rates of Si, Ge and their compounds, each taken as one site's barrier, it's 27 kJ/mol (30%) off, and orders only 16 of 21 clear pairs rightly, so it doesn't predict selectivities. Its 22 activation energies are 30 kJ/mol (51%) too low on average. No molecule tested an oxidation, fluoride's attack on Si, or any bond of Si or Ge but Si–O, and nothing tested HfO₂, ZrO₂, a low-k film or any III–V compound but AlN. For Si–N bonds, ωB97M-V's barriers are 38 kJ/mol (40%) too low on average against six etch rates of silicon nitride, and they wrongly make it faster than silica in dilute HF. In our own tests, three new searches in place of the one, with an earlier and less thorough way of following them up, moved 102 barriers by 4 kJ/mol (6%) on average, 13 of them by over 10, and by at most 26. Converging and vibrating the structures again in a triple-zeta basis on every atom moved 21 smaller cases' barriers by 1.2 kJ/mol (1.4%) on average, and by at most 4. The forces leave out the grid's response. Adding it, on a finer grid, moved 34 structures' free energies by 0.3 kJ/mol on average (0.4% of a typical barrier), and by at most 3.", "separate_reactants": {"about": "The zero of every level is the cluster alone at 1 mol/L, and the etchant together with its waters at 1 mol/L, each in the continuum.", "cluster": {"centre": "Si2", "centre's_charge": 1.85, "centre's_neighbours": [{"atoms": "Si2–N5", "group": "NH(Si), which leaves", "length_ang": 1.715, "bond_order": 0.76, "charge": -1.21, "hydrogen_bonds_accepted": 0}, {"atoms": "Si2–N1", "group": "NH₂", "length_ang": 1.704, "bond_order": 0.82, "charge": -1.06, "hydrogen_bonds_accepted": 0, "angle_from_the_leaving_atom": 121}, {"atoms": "Si2–N3", "group": "NH₂", "length_ang": 1.691, "bond_order": 0.86, "charge": -1.05, "hydrogen_bonds_accepted": 0, "angle_from_the_leaving_atom": 106}, {"atoms": "Si2–F4", "group": "F", "length_ang": 1.635, "bond_order": 0.59, "charge": -0.6, "hydrogen_bonds_accepted": 0, "angle_from_the_leaving_atom": 104}], "highest_filled_eV": -9.524, "lowest_empty_eV": 0.815}, "etchant_with_its_waters": {"molecules": "H₃PO₄ + 4 H₂O", "highest_filled_eV": -11.133}}, "mechanism": "associative: the centre takes a new group, and the bond breaks afterwards", "lowest_path_found": [{"point": "the reactants' complex", "molecules": "Si₂H₉N₃F⁺ + H₂PO₄⁻ + 4 H₂O", "free_energy_at_25_C_kJ_per_mol": {"ωB97M-V": 7.4, "PBE0-D3(BJ)": -1.3, "r²SCAN-D4": 0.9, "LC-ωPBE-D3(BJ)": 2.2, "ωB97M-V in C-PCM": 14.4}, "energy_without_thermal_terms_by_ωB97M-V_kJ_per_mol": -60.0, "centre": "Si2", "centre's_charge": 1.89, "centre's_neighbours": [{"atoms": "Si2–N5", "group": "NH(Si), which leaves", "length_ang": 1.678, "bond_order": 0.86, "charge": -1.21, "hydrogen_bonds_accepted": 0}, {"atoms": "Si2–N1", "group": "NH₂", "length_ang": 1.672, "bond_order": 0.92, "charge": -1.05, "hydrogen_bonds_accepted": 0, "angle_from_the_leaving_atom": 115}, {"atoms": "Si2–N3", "group": "NH₃", "length_ang": 1.811, "bond_order": 0.58, "charge": -0.82, "hydrogen_bonds_accepted": 0, "angle_from_the_leaving_atom": 111}, {"atoms": "Si2–F4", "group": "F", "length_ang": 1.616, "bond_order": 0.62, "charge": -0.58, "hydrogen_bonds_accepted": 0, "angle_from_the_leaving_atom": 107}]}, {"point": "saddle 1", "what": "Between the two ends of its descents, Si2–O9 forms.", "unstable_mode_per_cm": "54i", "that_mode_mostly_changes": ["Si2–O9"], "free_energy_at_25_C_kJ_per_mol": {"ωB97M-V": 7.6, "PBE0-D3(BJ)": 5.1, "r²SCAN-D4": 0.5, "LC-ωPBE-D3(BJ)": 5.6, "ωB97M-V in C-PCM": 18.9}, "energy_without_thermal_terms_by_ωB97M-V_kJ_per_mol": -59.2, "centre": "Si2", "centre's_charge": 1.89, "centre's_neighbours": [{"atoms": "Si2–N5", "group": "NH(Si), which leaves", "length_ang": 1.685, "bond_order": 0.84, "charge": -1.2, "hydrogen_bonds_accepted": 0}, {"atoms": "Si2–N1", "group": "NH₂", "length_ang": 1.676, "bond_order": 0.89, "charge": -1.04, "hydrogen_bonds_accepted": 0, "angle_from_the_leaving_atom": 122}, {"atoms": "Si2–N3", "group": "NH₃", "length_ang": 1.832, "bond_order": 0.55, "charge": -0.81, "hydrogen_bonds_accepted": 0, "angle_from_the_leaving_atom": 110}, {"atoms": "Si2–F4", "group": "F", "length_ang": 1.618, "bond_order": 0.62, "charge": -0.58, "hydrogen_bonds_accepted": 0, "angle_from_the_leaving_atom": 105}, {"atoms": "Si2–O9", "group": "O(P)", "length_ang": 2.888, "bond_order": 0.06, "charge": -1.04, "hydrogen_bonds_accepted": 2, "angle_from_the_leaving_atom": 72}], "other_imaginary_modes_counted_as_real_per_cm": ["3i"]}, {"point": "intermediate 1", "what": "an adduct", "molecules": "Si₂H₁₁PN₃O₄F + 4 H₂O", "free_energy_at_25_C_kJ_per_mol": {"ωB97M-V": -34.1, "PBE0-D3(BJ)": -37.3, "r²SCAN-D4": -40.7, "LC-ωPBE-D3(BJ)": -38.7, "ωB97M-V in C-PCM": -31.6}, "energy_without_thermal_terms_by_ωB97M-V_kJ_per_mol": -115.8, "centre": "Si2", "centre's_charge": 1.8, "centre's_neighbours": [{"atoms": "Si2–N5", "group": "NH(Si), which leaves", "length_ang": 1.722, "bond_order": 0.79, "charge": -1.18, "hydrogen_bonds_accepted": 0}, {"atoms": "Si2–N1", "group": "NH₃", "length_ang": 1.961, "bond_order": 0.45, "charge": -0.78, "hydrogen_bonds_accepted": 0, "angle_from_the_leaving_atom": 91}, {"atoms": "Si2–N3", "group": "NH₂", "length_ang": 1.734, "bond_order": 0.78, "charge": -1.0, "hydrogen_bonds_accepted": 1, "angle_from_the_leaving_atom": 130}, {"atoms": "Si2–F4", "group": "F", "length_ang": 1.735, "bond_order": 0.46, "charge": -0.6, "hydrogen_bonds_accepted": 1, "angle_from_the_leaving_atom": 90}, {"atoms": "Si2–O11", "group": "O(P)", "length_ang": 1.7, "bond_order": 0.59, "charge": -0.97, "hydrogen_bonds_accepted": 0, "angle_from_the_leaving_atom": 118}]}, {"point": "saddle 2", "what": "Between the two ends of its descents, H17 moves from O14 to N1 and H31 moves from O7 to O14.", "unstable_mode_per_cm": "290i", "that_mode_mostly_changes": ["N1–H17", "O7–H31", "O14–H17"], "free_energy_at_25_C_kJ_per_mol": {"ωB97M-V": -9.9, "PBE0-D3(BJ)": -19.2, "r²SCAN-D4": -25.8, "LC-ωPBE-D3(BJ)": -19.5, "ωB97M-V in C-PCM": 7.4}, "energy_without_thermal_terms_by_ωB97M-V_kJ_per_mol": -84.4, "centre": "Si2", "centre's_charge": 1.82, "centre's_neighbours": [{"atoms": "Si2–N5", "group": "NH(Si), which leaves", "length_ang": 1.735, "bond_order": 0.77, "charge": -1.16, "hydrogen_bonds_accepted": 1}, {"atoms": "Si2–N1", "group": "NH₂", "length_ang": 1.772, "bond_order": 0.69, "charge": -0.95, "hydrogen_bonds_accepted": 1, "angle_from_the_leaving_atom": 128}, {"atoms": "Si2–N3", "group": "NH₃", "length_ang": 1.984, "bond_order": 0.43, "charge": -0.77, "hydrogen_bonds_accepted": 0, "angle_from_the_leaving_atom": 90}, {"atoms": "Si2–F4", "group": "F", "length_ang": 1.702, "bond_order": 0.5, "charge": -0.63, "hydrogen_bonds_accepted": 0, "angle_from_the_leaving_atom": 91}, {"atoms": "Si2–O9", "group": "O(P)", "length_ang": 1.668, "bond_order": 0.65, "charge": -0.98, "hydrogen_bonds_accepted": 0, "angle_from_the_leaving_atom": 118}], "other_changing_bonds": [{"atoms": "N1–H17", "length_ang": 1.485, "bond_order": 0.28}, {"atoms": "O7–H31", "length_ang": 1.365, "bond_order": 0.29}, {"atoms": "O14–H17", "length_ang": 1.096, "bond_order": 0.56}, {"atoms": "O14–H31", "length_ang": 1.092, "bond_order": 0.55}]}, {"point": "intermediate 2", "what": "an adduct", "molecules": "Si₂H₁₁PN₃O₄F + 4 H₂O", "free_energy_at_25_C_kJ_per_mol": {"ωB97M-V": -57.9, "PBE0-D3(BJ)": -62.1, "r²SCAN-D4": -64.4, "LC-ωPBE-D3(BJ)": -66.0, "ωB97M-V in C-PCM": -49.6}, "energy_without_thermal_terms_by_ωB97M-V_kJ_per_mol": -141.9, "centre": "Si2", "centre's_charge": 1.85, "centre's_neighbours": [{"atoms": "Si2–N5", "group": "NH(Si), which leaves", "length_ang": 1.71, "bond_order": 0.81, "charge": -1.19, "hydrogen_bonds_accepted": 0}, {"atoms": "Si2–N1", "group": "NH₃", "length_ang": 1.932, "bond_order": 0.48, "charge": -0.77, "hydrogen_bonds_accepted": 0, "angle_from_the_leaving_atom": 93}, {"atoms": "Si2–N3", "group": "NH₃", "length_ang": 1.935, "bond_order": 0.48, "charge": -0.77, "hydrogen_bonds_accepted": 0, "angle_from_the_leaving_atom": 94}, {"atoms": "Si2–F4", "group": "F", "length_ang": 1.641, "bond_order": 0.59, "charge": -0.6, "hydrogen_bonds_accepted": 0, "angle_from_the_leaving_atom": 122}, {"atoms": "Si2–O11", "group": "O(P)", "length_ang": 1.658, "bond_order": 0.66, "charge": -0.99, "hydrogen_bonds_accepted": 0, "angle_from_the_leaving_atom": 123}]}, {"point": "saddle 3", "what": "Between the two ends of its descents, Si2–O13 forms.", "unstable_mode_per_cm": "61i", "that_mode_mostly_changes": ["Si2–O13"], "free_energy_at_25_C_kJ_per_mol": {"ωB97M-V": -35.9, "PBE0-D3(BJ)": -35.1, "r²SCAN-D4": -40.0, "LC-ωPBE-D3(BJ)": -40.5, "ωB97M-V in C-PCM": -30.8}, "energy_without_thermal_terms_by_ωB97M-V_kJ_per_mol": -120.3, "centre": "Si2", "centre's_charge": 1.85, "centre's_neighbours": [{"atoms": "Si2–N5", "group": "NH(Si), which leaves", "length_ang": 1.712, "bond_order": 0.78, "charge": -1.2, "hydrogen_bonds_accepted": 0}, {"atoms": "Si2–N1", "group": "NH₃", "length_ang": 1.89, "bond_order": 0.52, "charge": -0.77, "hydrogen_bonds_accepted": 0, "angle_from_the_leaving_atom": 107}, {"atoms": "Si2–N3", "group": "NH₃", "length_ang": 1.892, "bond_order": 0.52, "charge": -0.76, "hydrogen_bonds_accepted": 0, "angle_from_the_leaving_atom": 108}, {"atoms": "Si2–F4", "group": "F", "length_ang": 1.688, "bond_order": 0.52, "charge": -0.62, "hydrogen_bonds_accepted": 0, "angle_from_the_leaving_atom": 98}, {"atoms": "Si2–O11", "group": "O(P)", "length_ang": 1.696, "bond_order": 0.62, "charge": -1.0, "hydrogen_bonds_accepted": 0, "angle_from_the_leaving_atom": 103}, {"atoms": "Si2–O13", "group": "OH₂", "length_ang": 2.86, "bond_order": 0.07, "charge": -0.79, "hydrogen_bonds_accepted": 0, "angle_from_the_leaving_atom": 178}]}, {"point": "intermediate 3", "what": "an adduct", "molecules": "Si₂H₁₃PN₃O₅F + 3 H₂O", "free_energy_at_25_C_kJ_per_mol": {"ωB97M-V": -57.6, "PBE0-D3(BJ)": -57.8, "r²SCAN-D4": -62.5, "LC-ωPBE-D3(BJ)": -67.0, "ωB97M-V in C-PCM": -49.5}, "energy_without_thermal_terms_by_ωB97M-V_kJ_per_mol": -148.2, "centre": "Si2", "centre's_charge": 1.81, "centre's_neighbours": [{"atoms": "Si2–N5", "group": "NH(Si), which leaves", "length_ang": 1.759, "bond_order": 0.69, "charge": -1.2, "hydrogen_bonds_accepted": 0}, {"atoms": "Si2–N1", "group": "NH₃", "length_ang": 1.95, "bond_order": 0.46, "charge": -0.75, "hydrogen_bonds_accepted": 0, "angle_from_the_leaving_atom": 94}, {"atoms": "Si2–N3", "group": "NH₃", "length_ang": 1.926, "bond_order": 0.48, "charge": -0.76, "hydrogen_bonds_accepted": 0, "angle_from_the_leaving_atom": 95}, {"atoms": "Si2–F4", "group": "F", "length_ang": 1.689, "bond_order": 0.52, "charge": -0.64, "hydrogen_bonds_accepted": 0, "angle_from_the_leaving_atom": 96}, {"atoms": "Si2–O11", "group": "O(P)", "length_ang": 1.736, "bond_order": 0.55, "charge": -0.99, "hydrogen_bonds_accepted": 0, "angle_from_the_leaving_atom": 92}, {"atoms": "Si2–O13", "group": "OH₂", "length_ang": 1.951, "bond_order": 0.38, "charge": -0.7, "hydrogen_bonds_accepted": 0, "angle_from_the_leaving_atom": 179}]}, {"point": "saddle 4", "what": "Between the two ends of its descents, H30 moves from O13 to O9.", "unstable_mode_per_cm": "768i", "that_mode_mostly_changes": ["O13–H30", "O9–H30"], "free_energy_at_25_C_kJ_per_mol": {"ωB97M-V": -61.2, "PBE0-D3(BJ)": -62.9, "r²SCAN-D4": -71.8, "LC-ωPBE-D3(BJ)": -71.3, "ωB97M-V in C-PCM": -60.5}, "energy_without_thermal_terms_by_ωB97M-V_kJ_per_mol": -138.7, "note": "By ωB97M-V, with the thermal terms, it lies under a neighbouring minimum, and so is no barrier from that side.", "centre": "Si2", "centre's_charge": 1.8, "centre's_neighbours": [{"atoms": "Si2–N5", "group": "NH(Si), which leaves", "length_ang": 1.771, "bond_order": 0.67, "charge": -1.2, "hydrogen_bonds_accepted": 0}, {"atoms": "Si2–N1", "group": "NH₃", "length_ang": 1.952, "bond_order": 0.46, "charge": -0.75, "hydrogen_bonds_accepted": 0, "angle_from_the_leaving_atom": 93}, {"atoms": "Si2–N3", "group": "NH₃", "length_ang": 1.951, "bond_order": 0.45, "charge": -0.75, "hydrogen_bonds_accepted": 0, "angle_from_the_leaving_atom": 93}, {"atoms": "Si2–F4", "group": "F", "length_ang": 1.703, "bond_order": 0.49, "charge": -0.63, "hydrogen_bonds_accepted": 0, "angle_from_the_leaving_atom": 92}, {"atoms": "Si2–O11", "group": "O(P)", "length_ang": 1.759, "bond_order": 0.53, "charge": -1.0, "hydrogen_bonds_accepted": 0, "angle_from_the_leaving_atom": 93}, {"atoms": "Si2–O13", "group": "OH", "length_ang": 1.839, "bond_order": 0.48, "charge": -0.78, "hydrogen_bonds_accepted": 1, "angle_from_the_leaving_atom": 178}], "other_changing_bonds": [{"atoms": "O9–H30", "length_ang": 1.195, "bond_order": 0.43}, {"atoms": "O13–H30", "length_ang": 1.221, "bond_order": 0.4}]}, {"point": "intermediate 4", "what": "an adduct", "molecules": "Si₂H₁₃PN₃O₅F + 3 H₂O", "free_energy_at_25_C_kJ_per_mol": {"ωB97M-V": -60.9, "PBE0-D3(BJ)": -62.1, "r²SCAN-D4": -68.0, "LC-ωPBE-D3(BJ)": -70.0, "ωB97M-V in C-PCM": -59.7}, "energy_without_thermal_terms_by_ωB97M-V_kJ_per_mol": -149.0, "centre": "Si2", "centre's_charge": 1.79, "centre's_neighbours": [{"atoms": "Si2–N5", "group": "NH(Si), which leaves", "length_ang": 1.814, "bond_order": 0.63, "charge": -1.16, "hydrogen_bonds_accepted": 1}, {"atoms": "Si2–N1", "group": "NH₃", "length_ang": 1.958, "bond_order": 0.45, "charge": -0.74, "hydrogen_bonds_accepted": 0, "angle_from_the_leaving_atom": 91}, {"atoms": "Si2–N3", "group": "NH₃", "length_ang": 1.948, "bond_order": 0.46, "charge": -0.76, "hydrogen_bonds_accepted": 0, "angle_from_the_leaving_atom": 92}, {"atoms": "Si2–F4", "group": "F", "length_ang": 1.711, "bond_order": 0.48, "charge": -0.64, "hydrogen_bonds_accepted": 0, "angle_from_the_leaving_atom": 92}, {"atoms": "Si2–O11", "group": "O(P)", "length_ang": 1.785, "bond_order": 0.51, "charge": -0.99, "hydrogen_bonds_accepted": 0, "angle_from_the_leaving_atom": 89}, {"atoms": "Si2–O13", "group": "OH", "length_ang": 1.768, "bond_order": 0.56, "charge": -0.88, "hydrogen_bonds_accepted": 1, "angle_from_the_leaving_atom": 177}]}, {"point": "saddle 5", "what": "Between the two ends of its descents, H25 moves from O14 to N5 and H28 moves from O9 to O14.", "unstable_mode_per_cm": "1109i", "that_mode_mostly_changes": ["N5–H25", "O14–H25"], "free_energy_at_25_C_kJ_per_mol": {"ωB97M-V": -46.2, "PBE0-D3(BJ)": -56.3, "r²SCAN-D4": -65.5, "LC-ωPBE-D3(BJ)": -62.2, "ωB97M-V in C-PCM": -47.6}, "energy_without_thermal_terms_by_ωB97M-V_kJ_per_mol": -122.4, "centre": "Si2", "centre's_charge": 1.79, "centre's_neighbours": [{"atoms": "Si2–N5", "group": "NH(Si), which leaves", "length_ang": 1.869, "bond_order": 0.56, "charge": -1.05, "hydrogen_bonds_accepted": 1}, {"atoms": "Si2–N1", "group": "NH₃", "length_ang": 1.941, "bond_order": 0.48, "charge": -0.76, "hydrogen_bonds_accepted": 0, "angle_from_the_leaving_atom": 89}, {"atoms": "Si2–N3", "group": "NH₃", "length_ang": 1.962, "bond_order": 0.46, "charge": -0.76, "hydrogen_bonds_accepted": 0, "angle_from_the_leaving_atom": 177}, {"atoms": "Si2–F4", "group": "F", "length_ang": 1.702, "bond_order": 0.5, "charge": -0.65, "hydrogen_bonds_accepted": 0, "angle_from_the_leaving_atom": 92}, {"atoms": "Si2–O11", "group": "O(P)", "length_ang": 1.767, "bond_order": 0.51, "charge": -1.0, "hydrogen_bonds_accepted": 0, "angle_from_the_leaving_atom": 93}, {"atoms": "Si2–O13", "group": "OH", "length_ang": 1.746, "bond_order": 0.57, "charge": -0.86, "hydrogen_bonds_accepted": 1, "angle_from_the_leaving_atom": 92}], "other_changing_bonds": [{"atoms": "N5–H25", "length_ang": 1.317, "bond_order": 0.41}, {"atoms": "O9–H28", "length_ang": 1.088, "bond_order": 0.55}, {"atoms": "O14–H25", "length_ang": 1.206, "bond_order": 0.44}, {"atoms": "O14–H28", "length_ang": 1.376, "bond_order": 0.29}]}, {"point": "intermediate 5", "what": "an adduct", "molecules": "Si₂H₁₃PN₃O₅F + 3 H₂O", "free_energy_at_25_C_kJ_per_mol": {"ωB97M-V": -90.6, "PBE0-D3(BJ)": -89.7, "r²SCAN-D4": -94.6, "LC-ωPBE-D3(BJ)": -102.4, "ωB97M-V in C-PCM": -80.9}, "energy_without_thermal_terms_by_ωB97M-V_kJ_per_mol": -186.0, "centre": "Si2", "centre's_charge": 1.81, "centre's_neighbours": [{"atoms": "Si2–N5", "group": "NH₂(Si), which leaves", "length_ang": 1.947, "bond_order": 0.46, "charge": -0.92, "hydrogen_bonds_accepted": 0}, {"atoms": "Si2–N1", "group": "NH₃", "length_ang": 1.939, "bond_order": 0.48, "charge": -0.76, "hydrogen_bonds_accepted": 0, "angle_from_the_leaving_atom": 87}, {"atoms": "Si2–N3", "group": "NH₃", "length_ang": 1.935, "bond_order": 0.48, "charge": -0.77, "hydrogen_bonds_accepted": 0, "angle_from_the_leaving_atom": 175}, {"atoms": "Si2–F4", "group": "F", "length_ang": 1.698, "bond_order": 0.51, "charge": -0.64, "hydrogen_bonds_accepted": 0, "angle_from_the_leaving_atom": 89}, {"atoms": "Si2–O11", "group": "O(P)", "length_ang": 1.727, "bond_order": 0.56, "charge": -1.01, "hydrogen_bonds_accepted": 0, "angle_from_the_leaving_atom": 91}, {"atoms": "Si2–O13", "group": "OH", "length_ang": 1.735, "bond_order": 0.58, "charge": -0.87, "hydrogen_bonds_accepted": 1, "angle_from_the_leaving_atom": 91}]}, {"point": "saddle 6", "what": "Between the two ends of its descents, Si2–N5 breaks.", "unstable_mode_per_cm": "63i", "that_mode_mostly_changes": ["Si2–N5"], "free_energy_at_25_C_kJ_per_mol": {"ωB97M-V": -56.0, "PBE0-D3(BJ)": -51.6, "r²SCAN-D4": -61.4, "LC-ωPBE-D3(BJ)": -58.5, "ωB97M-V in C-PCM": -40.9}, "energy_without_thermal_terms_by_ωB97M-V_kJ_per_mol": -145.0, "centre": "Si2", "centre's_charge": 1.88, "centre's_neighbours": [{"atoms": "Si2–N5", "group": "NH₂(Si), which leaves", "length_ang": 2.975, "bond_order": 0.07, "charge": -1.02, "hydrogen_bonds_accepted": 0}, {"atoms": "Si2–N1", "group": "NH₃", "length_ang": 1.912, "bond_order": 0.5, "charge": -0.76, "hydrogen_bonds_accepted": 0, "angle_from_the_leaving_atom": 87}, {"atoms": "Si2–N3", "group": "NH₃", "length_ang": 1.917, "bond_order": 0.49, "charge": -0.76, "hydrogen_bonds_accepted": 0, "angle_from_the_leaving_atom": 85}, {"atoms": "Si2–F4", "group": "F", "length_ang": 1.646, "bond_order": 0.58, "charge": -0.6, "hydrogen_bonds_accepted": 0, "angle_from_the_leaving_atom": 69}, {"atoms": "Si2–O11", "group": "O(P)", "length_ang": 1.667, "bond_order": 0.66, "charge": -1.0, "hydrogen_bonds_accepted": 0, "angle_from_the_leaving_atom": 172}, {"atoms": "Si2–O15", "group": "OH", "length_ang": 1.656, "bond_order": 0.72, "charge": -0.89, "hydrogen_bonds_accepted": 1, "angle_from_the_leaving_atom": 76}]}, {"point": "the products' complex", "molecules": "SiH₈PN₂O₅F + SiH₅N + 3 H₂O", "free_energy_at_25_C_kJ_per_mol": {"ωB97M-V": -93.8, "PBE0-D3(BJ)": -97.3, "r²SCAN-D4": -104.7, "LC-ωPBE-D3(BJ)": -101.0, "ωB97M-V in C-PCM": -84.2}, "energy_without_thermal_terms_by_ωB97M-V_kJ_per_mol": -170.7, "centre": "Si2", "centre's_charge": 1.91, "centre's_neighbours": [{"atoms": "Si2–N5", "group": "NH₂(Si), which leaves", "length_ang": 4.101, "bond_order": 0, "charge": -0.98, "hydrogen_bonds_accepted": 1}, {"atoms": "Si2–N1", "group": "NH₃", "length_ang": 1.924, "bond_order": 0.49, "charge": -0.77, "hydrogen_bonds_accepted": 0}, {"atoms": "Si2–N3", "group": "NH₃", "length_ang": 1.906, "bond_order": 0.49, "charge": -0.77, "hydrogen_bonds_accepted": 0}, {"atoms": "Si2–F4", "group": "F", "length_ang": 1.633, "bond_order": 0.59, "charge": -0.6, "hydrogen_bonds_accepted": 0}, {"atoms": "Si2–O11", "group": "O(P)", "length_ang": 1.649, "bond_order": 0.67, "charge": -1.0, "hydrogen_bonds_accepted": 0}, {"atoms": "Si2–O13", "group": "OH", "length_ang": 1.648, "bond_order": 0.75, "charge": -0.9, "hydrogen_bonds_accepted": 0}]}], "net_reaction": {"about": "That bond's reaction with the neutral reagent, between separate molecules in the continuum with no explicit water, each at 1 mol/L but for water, which is pure. The form of N[Si](N)(F)OP(=O)(O)O that is used has NH₃(Si) and O(P) in place of the named form's NH₂(Si) and OH(P), since none was found that is clearly lower by ωB97M-V. Against eight measured equilibria, ωB97M-V's net reactions are 28 kJ/mol (109%) too favourable for the four in which HF replaces a borate's OH, and 6 (47%) off on average for the rest.", "smiles": "N[Si](N)(F)N[SiH3] + O=P(O)(O)O >> N[SiH3] + N[Si](N)(F)OP(=O)(O)O", "free_energy_at_25_C_kJ_per_mol": {"ωB97M-V": -40.1, "PBE0-D3(BJ)": -42.3, "r²SCAN-D4": -47.0, "LC-ωPBE-D3(BJ)": -41.7, "CCSD(T)": -40.8, "ωB97M-V in C-PCM": -34.5}, "energy_without_thermal_terms_by_ωB97M-V_kJ_per_mol": -51.4}, "other_saddles_or_held_points": {"about": "These are the structures' own B3LYP-D4 energies, with no thermal terms, above the reactants' complex. None is on the paths above.", "list": [{"between": ["the reactants' complex", "an adduct"], "is_a_saddle": true, "energy_kJ_per_mol": 13.9, "changing_bonds_ang": ["Si–O 2.32"]}, {"between": ["intermediate 1", "an adduct"], "is_a_saddle": true, "energy_kJ_per_mol": 19.4, "changing_bonds_ang": ["O–H 1.20", "O–H 1.22"]}]}, "starts_in_the_search": 9105, "series": ["Si–NHSiH₃, with NH₂ or F on the centre, in which what changes is the number of F groups on the centre", "Si(NH₂)₂F–NHSiH₃ with each etchant"], "structures_ang": {"the separate cluster": ["N 1.978 -0.869 -0.623", "Si 0.960 0.347 0.002", "N 0.680 -0.005 1.632", "F 1.819 1.703 -0.305", "N -0.572 0.676 -0.695", "Si -2.114 -0.007 -0.296", "H 1.685 -1.843 -0.571", "H 2.507 -0.700 -1.476", "H 1.382 -0.459 2.212", "H -0.009 0.494 2.191", "H -0.570 1.290 -1.511", "H -3.070 0.368 -1.366", "H -2.635 0.493 1.004", "H -2.042 -1.488 -0.196"], "the reactants' complex": ["N -1.969 -0.874 3.234", "Si -1.177 0.467 2.626", "N -2.357 1.242 1.490", "F -0.918 1.674 3.668", "N 0.283 0.141 1.864", "Si 1.806 0.977 1.835", "O -1.371 -1.456 -2.676", "P -1.140 -0.740 -1.271", "O -0.222 -1.575 -0.408", "O -0.416 0.655 -1.611", "O -2.489 -0.398 -0.710", "O 2.198 -2.064 -1.395", "O 0.823 -2.513 -3.726", "O -0.987 3.022 -0.219", "O 2.174 0.559 -2.101", "H -1.466 -1.640 3.677", "H -2.961 -0.879 3.465", "H -3.255 1.500 1.918", "H -2.548 0.592 0.676", "H 0.203 -0.591 1.134", "H 2.850 0.007 1.431", "H 2.100 1.515 3.184", "H 1.822 2.109 0.871", "H -0.542 -1.844 -3.093", "H -1.947 2.093 1.040", "H 0.576 0.610 -1.785", "H 2.761 -2.632 -0.850", "H 1.330 -1.957 -0.914", "H 1.192 -1.955 -4.428", "H 1.458 -2.437 -2.974", "H -0.146 3.367 0.118", "H -0.740 2.227 -0.743", "H 2.400 -0.355 -1.803", "H 2.677 1.154 -1.525"], "saddle 1": ["N -1.971 -0.939 1.688", "Si -1.209 0.471 2.177", "N -1.921 1.941 1.349", "F -1.726 0.739 3.686", "N 0.469 0.610 2.250", "Si 1.527 0.882 3.608", "O -1.789 -0.969 -2.123", "P -1.189 0.423 -1.634", "O -0.194 0.183 -0.511", "O -0.445 1.045 -2.900", "O -2.332 1.330 -1.282", "O 2.477 0.470 -1.019", "O 0.193 -2.616 -2.709", "O 0.823 -2.323 -0.032", "O 1.736 -0.397 -3.481", "H -1.786 -1.379 0.791", "H -2.877 -1.199 2.073", "H -2.106 1.768 0.316", "H -1.315 2.769 1.416", "H 0.935 0.505 1.349", "H 1.274 2.201 4.241", "H 2.912 0.841 3.087", "H 1.350 -0.160 4.649", "H -1.081 -1.643 -2.378", "H -2.825 2.207 1.761", "H 0.358 0.534 -3.207", "H 2.722 1.407 -1.010", "H 1.512 0.453 -0.805", "H 0.810 -1.958 -3.098", "H 0.495 -2.698 -1.774", "H 0.429 -1.424 -0.142", "H 0.219 -2.789 0.565", "H 2.214 -0.097 -2.666", "H 2.311 -0.191 -4.234"], "intermediate 1": ["N -1.364 -2.059 -0.261", "Si 0.096 -0.967 0.461", "N -0.602 -1.101 2.043", "F 1.363 0.031 1.101", "N 1.268 -1.959 -0.320", "Si 2.986 -1.748 -0.305", "O -0.524 0.659 -2.966", "P -0.349 1.286 -1.632", "O 1.103 1.896 -1.525", "O -1.386 2.438 -1.399", "O -0.552 0.332 -0.423", "O -1.094 -1.996 -3.173", "O 1.481 2.704 0.967", "O -1.269 3.266 1.023", "O -2.288 1.159 2.434", "H -1.363 -3.020 0.094", "H -1.317 -2.116 -1.296", "H -1.225 -1.877 2.259", "H 0.015 -0.928 2.835", "H -1.725 0.355 2.267", "H 3.575 -1.848 1.055", "H 3.556 -2.844 -1.132", "H 3.424 -0.456 -0.892", "H -1.646 2.519 1.557", "H 0.943 -2.748 -0.876", "H 1.555 1.771 1.261", "H -1.389 2.810 -0.435", "H -0.298 3.201 1.153", "H -2.281 -1.663 -0.032", "H 2.281 3.157 1.274", "H -0.856 -1.037 -3.149", "H -0.276 -2.449 -3.426", "H 1.320 2.308 -0.635", "H -3.163 0.925 2.091"], "saddle 2": ["N -2.759 0.044 0.446", "Si -1.002 -0.082 0.635", "N -1.056 -1.695 -0.519", "F -0.977 1.326 1.591", "N -0.127 -0.965 1.846", "Si 0.126 -0.416 3.483", "O -0.974 2.176 -2.372", "P 0.203 1.910 -1.443", "O -0.130 0.610 -0.607", "O 1.393 1.408 -2.383", "O 0.646 3.036 -0.570", "O 2.592 -0.931 0.631", "O 3.588 1.090 -0.949", "O -3.176 1.258 -1.792", "O 1.639 -1.690 -1.902", "H -3.280 -0.832 0.371", "H -3.033 0.732 -0.842", "H -0.117 -1.896 -0.899", "H -1.649 -1.542 -1.340", "H -0.081 -1.979 1.746", "H 0.727 -1.561 4.216", "H -1.128 -0.029 4.176", "H 1.070 0.725 3.537", "H -1.402 -2.546 -0.065", "H 2.264 1.336 -1.882", "H 2.073 -1.510 -1.041", "H 3.170 -1.471 1.192", "H 1.727 -0.891 1.096", "H 3.793 1.885 -0.432", "H 3.276 0.424 -0.291", "H -2.205 1.663 -2.084", "H -3.438 0.598 -2.456", "H -3.213 0.616 1.161", "H 1.460 -0.801 -2.255"], "intermediate 2": ["N -2.393 0.491 0.915", "Si -0.500 0.581 1.286", "N 1.350 0.895 1.759", "F -0.884 1.413 2.647", "N -0.336 -1.121 1.273", "Si 0.957 -2.225 1.640", "O 1.711 0.604 -1.225", "P 0.537 1.668 -1.405", "O 1.151 3.037 -1.390", "O -0.341 1.291 -2.566", "O -0.335 1.522 -0.069", "O -2.412 -0.263 -1.887", "O 1.723 3.725 1.190", "O 1.312 -1.813 -2.143", "O -1.209 -2.688 -1.651", "H -2.567 0.143 -0.047", "H -2.920 -0.097 1.569", "H 2.010 0.495 1.082", "H 1.620 0.573 2.694", "H -1.178 -1.626 0.996", "H 2.177 -1.920 0.853", "H 1.338 -2.163 3.075", "H 0.477 -3.587 1.316", "H 1.515 -0.330 -1.561", "H 0.407 -2.177 -1.953", "H 2.637 4.040 1.244", "H -3.141 -0.151 -2.514", "H 1.932 -2.428 -1.722", "H -2.815 1.424 0.961", "H 1.565 3.551 0.227", "H -1.679 0.337 -2.201", "H 1.530 1.919 1.732", "H -1.522 -3.274 -2.357", "H -1.717 -1.845 -1.769"], "saddle 3": ["N -0.239 2.224 1.387", "Si 0.298 0.424 1.182", "N -0.309 -1.368 1.141", "F 0.055 0.305 2.848", "N 2.010 0.396 1.195", "Si 3.070 0.324 2.559", "O 1.479 0.886 -2.407", "P 0.147 1.453 -1.730", "O 0.439 2.857 -1.280", "O -1.035 1.237 -2.642", "O -0.070 0.504 -0.471", "O -2.791 -0.413 -1.528", "O -2.557 0.549 1.078", "O 1.169 -1.648 -3.113", "O -0.925 -2.405 -1.535", "H 0.020 2.769 0.541", "H -1.261 2.266 1.478", "H -0.355 -1.777 0.191", "H -1.259 -1.432 1.522", "H 2.464 0.429 0.283", "H 4.463 0.362 2.046", "H 2.872 1.469 3.486", "H 2.890 -0.920 3.353", "H 1.394 -0.073 -2.697", "H 0.413 -1.971 -2.559", "H -3.200 0.127 1.666", "H -2.199 0.242 -2.002", "H 1.927 -2.191 -2.848", "H 0.167 2.669 2.215", "H -2.752 0.195 0.179", "H -3.620 -0.441 -2.027", "H 0.281 -1.970 1.724", "H -1.293 -3.295 -1.642", "H -1.694 -1.783 -1.591"], "intermediate 3": ["N 1.751 0.108 -0.993", "Si 1.064 -0.657 0.663", "N 0.525 -1.149 2.445", "F 2.669 -0.877 1.141", "N 0.845 -2.263 -0.021", "Si -0.536 -2.853 -0.848", "O -2.716 0.823 1.087", "P -1.550 1.020 0.165", "O -2.118 0.978 -1.320", "O -0.730 2.292 0.379", "O -0.559 -0.196 0.258", "O -2.399 -1.318 2.715", "O 1.266 1.129 1.420", "O -0.171 1.234 -3.092", "O 0.686 3.366 -1.671", "H 2.484 -0.500 -1.369", "H 2.165 1.041 -0.903", "H 0.817 -0.474 3.156", "H -0.503 -1.255 2.537", "H 1.640 -2.895 0.036", "H -0.892 -2.069 -2.062", "H -0.231 -4.241 -1.295", "H -1.766 -2.920 -0.012", "H 0.185 2.100 -2.763", "H 0.321 4.237 -1.887", "H 2.148 1.533 1.409", "H -2.688 -1.056 3.602", "H -1.418 1.056 -2.036", "H 1.032 0.188 -1.723", "H 0.571 1.786 1.058", "H -2.572 -0.524 2.144", "H 0.940 -2.049 2.704", "H 0.148 3.039 -0.904", "H -0.407 1.369 -4.022"], "saddle 4": ["N -1.719 0.995 1.098", "Si 0.191 0.640 1.279", "N 2.127 0.462 1.448", "F 0.048 0.762 2.971", "N -0.056 -1.114 1.322", "Si -0.319 -2.110 2.685", "O 1.641 1.379 -2.510", "P 0.339 1.667 -1.653", "O 0.534 3.074 -1.046", "O -0.900 1.499 -2.483", "O 0.371 0.650 -0.471", "O -2.377 -0.493 -1.456", "O 0.496 2.453 1.265", "O 1.511 -1.074 -3.432", "O -0.308 -2.274 -1.778", "H -2.106 0.441 0.319", "H -2.224 0.715 1.943", "H 2.480 -0.250 0.803", "H 2.393 0.162 2.390", "H -0.067 -1.583 0.417", "H -0.466 -3.516 2.216", "H 0.799 -2.086 3.672", "H -1.549 -1.771 3.457", "H 1.637 0.448 -2.906", "H 0.859 -1.540 -2.844", "H 0.016 2.986 1.915", "H -3.215 -0.620 -1.925", "H 2.345 -1.554 -3.317", "H -1.966 1.973 0.919", "H 0.514 2.924 0.139", "H -1.923 0.266 -1.909", "H 2.639 1.327 1.256", "H -0.630 -3.130 -2.096", "H -1.115 -1.708 -1.689"], "intermediate 4": ["N 1.596 0.921 -0.834", "Si 0.803 0.018 0.712", "N 0.125 -0.830 2.330", "F 2.389 -0.447 1.157", "N 0.554 -1.502 -0.247", "Si 1.713 -2.781 -0.351", "O -2.937 1.537 1.305", "P -1.796 1.745 0.368", "O -2.359 2.049 -1.068", "O -0.891 2.984 0.762", "O -0.844 0.535 0.255", "O -2.834 -0.976 2.390", "O 0.972 1.523 1.624", "O -0.577 1.683 -2.904", "O -0.275 -0.976 -2.913", "H 0.900 1.331 -1.468", "H 2.162 0.284 -1.402", "H 0.360 -0.282 3.161", "H -0.904 -0.942 2.332", "H -0.403 -1.849 -0.164", "H 2.117 -3.382 0.951", "H 1.123 -3.877 -1.168", "H 2.945 -2.308 -1.032", "H -0.712 2.071 -3.782", "H 0.077 -1.146 -1.996", "H 1.873 1.727 1.910", "H -3.182 -0.948 3.293", "H -1.681 1.956 -1.821", "H 2.214 1.684 -0.545", "H -0.033 2.619 1.178", "H -2.946 -0.057 2.043", "H 0.527 -1.762 2.467", "H 0.415 -1.300 -3.512", "H -0.490 0.698 -3.033"], "saddle 5": ["N 0.419 -2.020 -0.023", "Si 0.736 -0.285 0.788", "N -0.144 -0.976 2.400", "F 2.179 -0.894 1.454", "N 1.599 0.267 -0.774", "Si 2.606 1.716 -0.679", "O -3.241 0.970 0.575", "P -1.866 1.340 0.123", "O -1.863 1.862 -1.347", "O -1.266 2.485 1.047", "O -0.864 0.162 0.186", "O -3.087 -1.304 2.119", "O 0.933 1.284 1.528", "O -0.067 0.754 -2.606", "O -0.826 -1.831 -2.672", "H -0.234 -2.611 0.502", "H 1.287 -2.559 -0.099", "H -0.061 -0.300 3.164", "H -1.158 -1.151 2.279", "H 2.161 -0.495 -1.166", "H 3.544 1.727 0.467", "H 3.418 1.737 -1.926", "H 1.752 2.922 -0.669", "H 0.351 1.251 -3.325", "H 0.746 0.525 -1.745", "H 1.538 1.341 2.280", "H -3.215 -0.508 1.548", "H -1.071 1.435 -1.958", "H 0.018 -1.949 -0.978", "H -0.343 2.209 1.362", "H -3.341 -2.054 1.562", "H 0.280 -1.843 2.745", "H -0.361 -2.321 -3.366", "H -0.558 -0.884 -2.799"], "intermediate 5": ["N 0.908 -1.823 -0.523", "Si 1.168 -0.040 0.191", "N 2.129 0.417 -1.425", "F 2.630 -0.580 0.864", "N 0.253 -0.647 1.798", "Si 0.091 0.555 3.140", "O -2.499 1.542 0.022", "P -1.283 1.594 -0.871", "O -1.564 1.622 -2.352", "O -0.398 2.889 -0.509", "O -0.341 0.378 -0.536", "O -2.649 -0.763 1.332", "O 1.364 1.551 0.855", "O -1.873 -2.688 -0.441", "O 0.317 0.234 -3.694", "H -0.086 -2.129 -0.483", "H 1.463 -2.523 -0.021", "H 2.967 -0.156 -1.568", "H 1.546 0.340 -2.282", "H -0.713 -0.941 1.569", "H -0.745 1.677 2.688", "H -0.601 -0.174 4.230", "H 1.433 0.954 3.599", "H -2.257 -2.014 0.172", "H 0.716 -1.488 2.165", "H 2.253 1.780 1.157", "H -3.438 -0.811 1.890", "H -2.271 -2.493 -1.303", "H 1.176 -1.909 -1.508", "H 0.353 2.623 0.094", "H -2.674 0.125 0.872", "H 2.453 1.388 -1.384", "H 0.572 0.740 -4.479", "H -0.401 0.771 -3.261"], "saddle 6": ["N -1.360 1.933 0.376", "Si -0.671 0.241 0.940", "N -0.239 -1.558 1.442", "F -1.973 0.110 1.939", "N -2.987 -0.976 -0.475", "Si -2.821 -0.767 -2.184", "O 1.123 3.162 1.060", "P 1.686 1.967 1.778", "O 2.770 1.244 0.823", "O 2.316 2.134 3.120", "O 0.521 0.871 1.921", "O 1.256 -2.166 -1.381", "O 2.685 -1.559 0.876", "O 1.972 1.411 -1.708", "O -0.128 0.022 -0.609", "H -2.076 2.307 1.005", "H -0.573 2.611 0.378", "H 0.770 -1.746 1.315", "H -0.451 -1.729 2.430", "H 3.472 -1.973 1.259", "H -1.689 -1.599 -2.651", "H -4.023 -1.157 -2.978", "H -2.566 0.669 -2.459", "H -3.730 -0.459 -0.003", "H 2.557 1.352 -0.151", "H -2.980 -1.932 -0.118", "H 1.941 -2.041 -0.683", "H 1.699 -1.958 -2.217", "H 2.836 -0.588 0.923", "H -0.754 -2.264 0.907", "H 1.100 1.030 -1.451", "H 1.786 2.327 -1.966", "H -1.760 1.913 -0.567", "H 0.292 -0.830 -0.891"], "the products' complex": ["N 1.426 1.486 -1.623", "Si 0.569 1.946 0.037", "N -0.207 2.487 1.691", "F 1.453 3.319 0.036", "N -1.833 -1.308 -0.646", "Si -2.573 -1.423 -2.225", "O 0.676 -1.543 1.853", "P 1.461 -0.938 0.716", "O 2.935 -1.200 0.659", "O 0.821 -1.344 -0.679", "O 1.245 0.650 0.801", "O -1.270 -3.450 1.497", "O -0.945 1.922 -0.613", "O 4.134 0.755 -0.834", "O -1.393 0.046 2.713", "H 1.077 0.599 -2.004", "H 2.446 1.346 -1.477", "H -0.758 1.703 2.096", "H -0.829 3.297 1.603", "H -2.027 -0.436 -0.146", "H -2.089 -2.672 -2.859", "H -4.059 -1.446 -2.197", "H -2.129 -0.242 -3.003", "H 4.685 0.343 -1.516", "H -2.001 -2.087 0.002", "H -1.071 1.679 -1.541", "H -0.213 -1.341 -0.694", "H 3.783 0.001 -0.295", "H 1.312 2.198 -2.352", "H -1.732 -3.501 2.346", "H -0.550 -2.788 1.641", "H 0.503 2.735 2.388", "H -0.671 -0.556 2.406", "H -2.177 -0.238 2.220"]}, "run_times": ["search by a learned potential (OrbMol-v2) plus a model of solvation (34 atoms): 765 s on 32 vCPUs (AMD EPYC).", "convergence of saddles, with the descents to their ends, by B3LYP-D4 in C-PCM water, in PySCF, 8 runs (34 atoms): 612 to 1,519 s each on 16 vCPUs (AMD EPYC, Intel Xeon).", "relaxation of the lowest candidates by B3LYP-D4 in C-PCM water, in PySCF, 7 runs (34 atoms): 512 to 1,009 s each on 16 vCPUs (AMD EPYC).", "vibrations by B3LYP-D4 in C-PCM water, in PySCF, 13 runs (34 atoms): 934 to 1,815 s each on 32 vCPUs (AMD EPYC).", "def2-TZVPD single points in PySCF, in four functionals in SMD water, and in ωB97M-V also in C-PCM and a vacuum, 15 runs (34 atoms): 920 to 1,761 s each on 8 vCPUs (AMD EPYC, Intel Xeon).", "search by a learned potential (OrbMol-v2) plus a model of solvation, 3 runs (14 to 20 atoms): 185 to 636 s each on 16 vCPUs (AMD EPYC, Intel Xeon).", "relaxation of the lowest candidates by B3LYP-D4 in C-PCM water, in PySCF, 3 runs (7 to 14 atoms): 19 to 169 s each on 4 vCPUs (AMD EPYC).", "vibrations by B3LYP-D4 in C-PCM water, in PySCF, 3 runs (14 to 20 atoms): 147 to 343 s each on 16 vCPUs (AMD EPYC, Intel Xeon).", "relaxation of the lowest candidates by B3LYP-D4 in C-PCM water, in PySCF, 2 runs (15 to 20 atoms): 182 to 223 s each on 8 vCPUs (AMD EPYC).", "search by a learned potential (OrbMol-v2) plus a model of solvation, 2 runs (7 to 8 atoms): 22 to 161 s each on 4 vCPUs (AMD EPYC).", "vibrations by B3LYP-D4 in C-PCM water, in PySCF, 2 runs (7 to 8 atoms): 32 to 79 s each on 4 vCPUs (AMD EPYC).", "def2-TZVPD single points in PySCF, in four functionals in SMD water, and in ωB97M-V also in C-PCM and a vacuum, 5 runs (7 to 20 atoms): 45 to 464 s each on 4 vCPUs (AMD EPYC, Intel Xeon)."]}